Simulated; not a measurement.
{"formula": "Cu2MnAl", "space_group": "Fm-3m", "property": "surface energy and work function", "of": {"face": "(1 1 1)", "termination": "half a plane of Mn, with Cu at 0.85 Å beneath it as cut"}, "method": {"name": "r²SCAN on a slab", "program": "dft", "known_error": "In our r²SCAN tests on four faces of Fe and Ni, work functions were 0.25 to 1.0 eV too low, and Fe's mean surface energy matched measurement; other magnets' are untested."}, "notes": ["Those differ slightly, which adds to the error of any difference between the runs, and can by itself fail a check.", "The slab was started in the crystal's magnetic order, and no other was tried at the face.", "The surface stress is rough: in our test on one face of a metal, it went from 0.8 to 1.9 N/m with the mesh and the thickness.", "The moments are sizes, for each element's outermost atoms, however deep those lie. Each is within a sphere whose radius is about 0.4 of its atom's shortest bond, so a change in that bond at the face changes the value by that alone.", "The cut leaves half of one plane on each side, and a face that ends in a whole plane can have very different values.", "The cut breaks 26.5 Cu–Mn (2.56 Å), 19.9 Cu–Cu (2.95 Å), 19.9 Mn–Al (2.95 Å) and 13.2 Cu–Al (2.56 Å) bonds per nm², for the two new faces together.", "The slab is bare and stoichiometric. A learned potential (PET-OMat) chose its cut and starting positions, from which r²SCAN relaxed it. A reconstruction may have been missed, and no other thickness was tried.", "The remaining notes are on the crystal's structure and ground state.", "r²SCAN can give a metal moments that are too large, or that the real one lacks, and can choose the wrong order."], "values": {"surface_energy_J_per_m2": 1.89, "work_function_eV": 3.87, "tensile_surface_stress_averaged_over_directions_N_per_m": 1.1, "outer_atoms_move_out_from_slab_middle_A": {"Mn": -0.12}, "moment_within_spheres_of_topmost_atoms_μB": {"Mn": 4.12}, "their_moment_within_spheres_in_the_crystal_μB": {"Mn": 3.73}}, "structure": {"cell": {"a": 5.907}, "sites": [["Cu", "8c", 0.25, 0.25, 0.25], ["Mn", "4a", 0, 0, 0], ["Al", "4b", 0.5, 0.5, 0.5]], "relaxed_in": "r²SCAN", "starting_structure": "a measured one from the Crystallography Open Database", "slab": {"atoms": 24, "thickness_A": 10.2, "surface_cell": {"a": 4.18, "b": 7.23, "gamma": 90.0}}}, "ground_state": {"method": "r²SCAN", "program": "dft", "energy_above_hull_meV_per_atom": 0, "magnetic_order": "ferromagnetic"}, "notes_on_the_results": {"notes": ["Another cut of this face gives 1.83 J/m², as the mean of its two sides.", "Another cut of this face gives 1.87 J/m², as the mean of its two sides."]}, "run_times": {"this_property": ["The learned potential PET-OMat, first guess at the structure, which DFT may not use (4 atoms): 6 s on 4 vCPUs (AMD EPYC).", "The learned potential PET-OMat, screening and relaxations of candidate slabs, 3 runs (at most 96 atoms): from 20 s (1 face) to 90 s (7 faces) on 16 vCPUs, summing to 2.3 min.", "r²SCAN relaxation in a fixed cell, 6 runs (spin-polarised, cell with vacuum): from 20 s (12 atoms, 81 k-points, 4 steps) to 2.5 min (24 atoms, 45 k-points, 5 steps) on 16 vCPUs (AMD EPYC), summing to 5.8 min.", "r²SCAN single point, 7 runs (spin-polarised): from 18 s (12 atoms, 169 k-points, cell with vacuum) to 2.2 min (24 atoms, 104 k-points, cell with vacuum) on 16 vCPUs (AMD EPYC), summing to 8.2 min.", "r²SCAN single point, 3 runs (4 atoms, spin-polarised): from 52 s (3,380 k-points) to 1.7 min (4,160 k-points) on 4 vCPUs, summing to 3.6 min.", "r²SCAN single point (16 atoms, 169 k-points, spin-polarised, cell with vacuum): 58 s on 16 vCPUs (AMD EPYC).", "Together these used 4.9 vCPU-hours.", "These runs were for 6 cuts of its faces together."]}}